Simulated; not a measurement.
{"formula": "Ca5Ag2Bi", "space_group": "I4/mcm", "property": "magnetic ground state among collinear orders", "method": {"name": "r²SCAN", "program": "dft", "known_error": "On metals with no moment on V to Ni or in an f shell in our tests, it told rightly whether a magnet has a net moment or is an antiferromagnet in 4 of 7, gave moments to 7 of 18 that have no magnetic order, and made weak magnets' moments several times too large. Its competing phases and elements may have used any of our builds. Put on one zero, their energies agreed within 0.13 meV per atom in nine of ten, but about one magnetic run in fifty ended in another state."}, "notes": ["The values with spin–orbit coupling rest on a further run, with no atom moved and the spins started along c. All the others leave it out.", "The polarisation is averaged over about 0.1 eV."], "caution": "Some of these results are doubtful; see the notes after them.", "structure": {"cell": {"a": 8.08, "c": 14.941}, "sites": [["Ca", "4c", 0, 0, 0], ["Ca", "16l", 0.1685, 0.6685, 0.1412], ["Ag", "8h", 0.377, 0.877, 0], ["Bi", "4a", 0, 0, 0.25]], "relaxed_in": "r²SCAN", "starting_structure": "a calculated one, made by putting other elements into a structure from the Materials Project or the Crystallography Open Database and relaxing it with the learned potential PET-OMat"}, "values": {"magnetic_order": "ferromagnetic", "kind_of_order_is_decided_in_this_method": true, "net_moment_μB_per_formula_unit": 0.45, "magnetisation_T": 0.021, "spin_polarisation_at_fermi_level_percent": 23, "with_spin_orbit": {"net_spin_moment_μB_per_formula_unit": 0.46}, "without_it_on_the_same_k_points": {"net_spin_moment_μB_per_formula_unit": 0.45}, "list_of_orders": [{"order": "parallel spins", "energy_meV_per_magnetic_atom": 0}, {"order": "no moments", "energy_meV_per_magnetic_atom": 8.7}]}, "ground_state": {"method": "r²SCAN", "program": "dft", "energy_above_hull_meV_per_atom": 25}, "notes_on_the_results": {"notes": ["By their coarse meshes of k-points, the list's energies can be several meV off.", "The moment lies between the atoms. DFT often gives a metal weak moments that the real one lacks, so this one's may not be real.", "This is the lowest state found from seven collinear starts. The list's distances and energies, per magnetic atom, are from rougher runs with fewer k-points, on the structure relaxed from parallel spins. With the two compared states relaxed and with the full k-points, the best other state lies 6.4 meV per magnetic atom higher. Most of the moment lies outside the spheres of the atoms that count as magnetic, so these energies aren't couplings between those atoms' spins. The atoms that count as magnetic here are 4/5 of the Ca."]}}